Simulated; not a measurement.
{"formula": "K2Zr7Cl18", "space_group": "P-1", "property": "magnetic ground state among collinear orders", "method": {"name": "r²SCAN+rVV10", "program": "dft", "known_error": "On insulators without a U in our tests, it told rightly whether a magnet has a net moment or is an antiferromagnet in 124 of 135, missed measured ordered moments by 0.4 μB on average, and gave an order to 9 of 22 that really have none. Its competing phases and elements may have used any of our builds. Put on one zero, their energies agreed within 0.13 meV per atom in nine of ten, but about one magnetic run in fifty ended in another state."}, "notes": ["The moments are spins alone, and a site's is that within a sphere whose radius is about 0.4 of its atom's shortest bond.", "A label such as Zr4 counts that element's sites, in the structure's order."], "caution": "Some of these results are doubtful; see the notes after them.", "values": {"magnetic_order": "antiferromagnetic", "kind_of_order_is_decided_in_this_method": true, "net_moment_μB_per_formula_unit": 0.0, "site_moments_μB": {"Zr4": [0.15, -0.15], "Zr2": [0.14, -0.14]}, "list_of_orders": [{"order": "parallel spins (0.1 μB on Zr) with another filling of the orbitals", "energy_meV_per_magnetic_atom": -15.9}, {"order": "spins opposed in all of the Zr–Zr pairs at 3.14 Å, none at 3.19 Å, none at 7.08 Å and none at 7.10 Å", "energy_meV_per_magnetic_atom": -8.3}, {"order": "spins opposed in all of the Zr–Zr pairs at 3.14 Å, none at 3.19 Å, all at 7.08 Å and all at 7.10 Å", "energy_meV_per_magnetic_atom": -8.3}, {"order": "parallel spins (0.1 μB on Zr)", "energy_meV_per_magnetic_atom": 0}]}, "structure": {"cell": {"a": 9.363, "b": 9.396, "c": 10.128, "alpha": 91.31, "beta": 116.55, "gamma": 119.28}, "sites": [["K", "2i", 0.4401, 0.7137, 0.1676], ["Zr", "1a", 0, 0, 0], ["Zr", "2i", 0.0518, 0.3274, 0.6518], ["Zr", "2i", 0.0592, 0.4101, 0.3616], ["Zr", "2i", 0.3251, 0.7221, 0.6538], ["Cl", "2i", 0.0118, 0.5719, 0.1601], ["Cl", "2i", 0.1292, 0.1345, 0.8363], ["Cl", "2i", 0.1429, 0.2131, 0.5002], ["Cl", "2i", 0.1482, 0.2887, 0.1667], ["Cl", "2i", 0.28, 0.8501, 0.842], ["Cl", "2i", 0.2959, 0.9367, 0.5102], ["Cl", "2i", 0.2982, 0.009, 0.167], ["Cl", "2i", 0.4159, 0.5573, 0.8401], ["Cl", "2i", 0.4205, 0.6343, 0.4887]], "relaxed_in": "r²SCAN+rVV10", "starting_structure": "a calculated one from the Materials Project"}, "ground_state": {"method": "r²SCAN+rVV10", "program": "dft", "energy_above_hull_meV_per_atom": 34}, "notes_on_the_results": {"notes": ["By their coarse meshes of k-points, the list's energies can be several meV off.", "The crystal's relaxation began in space group R-3 with 27 atoms in the primitive cell, and didn't keep that symmetry.", "Spins are parallel out to 3.29 Å, and opposed in all of the Zr2–Zr4 pairs at 3.31 Å and in all of the Zr2–Zr2 pairs at 4.67 Å. The spins form alternating (010) layers, 3.1 to 4.7 Å apart.", "This is the lowest state found from nine collinear starts. The list's distances and energies, per magnetic atom, are from rougher runs with fewer k-points, on the structure relaxed from parallel spins. The order that ends lowest has none at 3.14 Å, all at 3.19 Å, all at 7.08 Å and none at 7.10 Å opposed. With the two compared states relaxed and with the full k-points, this state lies 57 meV per magnetic atom below the state that is the list's zero. The list leaves out further states, from +8.2 up. In the list, the state at 0 is a metal. The atoms that count as magnetic here are 4/7 of the Zr.", "This order ends lower than any in the list, after a relaxation that strains the crystal by up to 1.5% and shifts atoms by up to 0.19 Å.", "Where a spin is spread over several atoms, as here, the gap in r²SCAN+rVV10 was typically about half of HSE06's in our tests."]}}